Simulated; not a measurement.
{"compound": "Ta(C5H15N2Si)2(NHtBu)(NtBu)", "formula": "C18H49N6Si2Ta", "g_per_mol": 586.7, "ligands_with_charges_guessed_from_their_bond_lengths": {"C5H15N2Si": "CN(C)[N-][Si](C)(C)C, bound by 2 N in the start", "NHtBu": "CC(C)(C)[NH-], bound by 1 N in the start", "NtBu": "CC(C)(C)[N-2], bound by 1 N in the start"}, "crystal": "This packing is hypothetical. The start is the measured structure of Nb(C5H15N2Si)2(NHtBu)(NtBu) (at 193 K, Gaess et al., 2007, doi:10.1021/ic062435e; COD 4333214), with its Nb replaced by Ta. A real crystal of the compound, if there is one, may pack or join in another way, which would probably make it less volatile. Some of its sites were disordered, and only one of each was kept. As it's used here, it's in P2_1/c and is made of molecules, with 4 C18H49N6Si2Ta in a primitive cell.", "method": "Plane-wave PAW DFT in VASP 6.6.1, at 520 eV, without spin–orbit coupling. rev-vdW-DF2 relaxed the crystal, with its cell and in its starting symmetry unless a mode at Γ proved clearly unstable, and the free molecule. r²SCAN-D4, r²SCAN+rVV10 and, in all but the dearest crystals, PBE0-D4 are single points on those structures. The compound is taken to stay this crystal and to evaporate whole: melting, other crystal forms, the loss of a ligand and decomposition weren't calculated, so a value doesn't show that it can be sublimed. Each molecule is in a cube that keeps it over 9 Å from its images, with a dipole correction. The crystal's k-mesh is 2×2×1 for its energies, in a primitive cell of 8.9×10.7×29.9 Å, and repeats over at least 10.5 Å for its relaxation. PBE0's exact exchange is cut off at 7 Å in both phases. No larger or smaller molecule was tried in the vapour. Its vibrations weren't calculated, so it has no vapour pressure, and the crystal's stability is untested.", "known_errors": ["In a check against measurements, rev-vdW-DF2 met our marks for enthalpies and temperatures, but missed our mark for changes between like compounds. They're mostly halides, carbonyls, cyclopentadienyls and β-diketonates, with no amide or alkoxide. Some vibrations, single points and gases' shapes were redone after its first scores.", "On 69 measured crystals the enthalpy's mean error was 13% in rev-vdW-DF2, 13% in r²SCAN-D4, 19% in r²SCAN+rVV10 and 11% in PBE0-D4, with biases of +8%, +3%, +17% and +3%. Part of that is the measurements', as two of one compound differ by 13% on average, in the 39 that have several. In rev-vdW-DF2 the change between 92 like pairs was off by 14 kJ/mol (81% of its mean size), with the right sign in 40 of the 53 changes of 10 kJ/mol or more.", "On 29, the kelvins at which a measured pressure is reached were off by 8%, 12%, 8% and 12%, in that order of methods, and the pressures by a mean 1.0, 1.6, 1.0 and 1.7 powers of ten. For the 16 metal-organics, hypothetical packings included, log10 of the calculated pressure over the measured one averaged +1.2, +1.9, +0.1 and +2.4, and 9 M(acac)3's entropies of sublimation were 12 to 20% too high, which r²SCAN+rVV10's high enthalpies offset.", "Hypothetical packings were off by 24% in 25 enthalpies and 15% in 6 temperatures, in rev-vdW-DF2. The worst temperature, ZrBr4's, was off by -44%.", "A second DFT program, our DFT code, repeated 44 early crystals' static energies on the same structures. It differed by a mean 1.5% in r²SCAN+rVV10, but was always lower in rev-vdW-DF2: by 4 to 7% for compounds with carbon, and by up to 18% for halides.", "In small crystals, 680 eV (six tested) or finer grids (five) moved the static energies by 0.6% at most. Another 3 Å on the least vacuum and the mesh's least repeat (eleven) moved them by up to 0.3%, or 2% in SbI3. A larger cell for the vibrations moved six crystals' entropies by up to 1.6%, and their lowest optical modes by up to 7%, but in 39 whose first cell had forces of over 0.04 eV/Å it moved the entropy by up to 6%, and in 17 of those a low mode by 10 to 58%. ", "For a random 30 early molecules of over 35 atoms, a longer search of the gas's shapes, from another seed, gained at most 0.6 kJ/mol (0.3% of the static energy). "], "spin": {"net_unpaired_electrons": "0", "about": "No other spin of the crystal's own molecule was calculated."}, "sublimation": [{"change": "Ta(C5H15N2Si)2(NHtBu)(NtBu), crystal → Ta(C5H15N2Si)2(NHtBu)(NtBu), gas", "static_energy_kJ_per_mol": {"rev-vdW-DF2": 133.9, "r²SCAN-D4": 115.0, "r²SCAN+rVV10": 135.7, "PBE0-D4": 109.8, "range": "25.9 kJ/mol, 21% of their mean size"}, "enthalpy_at_298_K_kJ_per_mol_guessed_as_2RT_less": {"rev-vdW-DF2": 128.9, "r²SCAN-D4": 110.1, "r²SCAN+rVV10": 130.8, "PBE0-D4": 104.9, "range": "25.9 kJ/mol, 22% of their mean size"}}], "parts_of_the_first_static_energy_kJ_per_mol": {"parting_the_rigid_molecules_in_rev-vdW-DF2": 140.5, "their_relaxing_in_the_gas_in_rev-vdW-DF2": -6.6, "the_D4_term_of_r²SCAN-D4": 85.8, "the_D4_term_of_PBE0-D4": 131.5}, "in_rev-vdW-DF2": {"mean_bonds_Å": {"relaxed_crystal": {"Ta–N": 2.102}, "gas": {"Ta–N": 2.102}}, "crystal": {"density_g_per_cm3": 1.418, "short_contacts_between_molecules_Å": {"H···H": 2.13, "C···H": 2.8, "C···C": 3.48}, "space_group": "P2_1/c", "hall_symbol": "-P 2ybc", "cell_Å_and_degrees": [8.914, 29.853, 12.072, 90.0, 121.185, 90.0], "fractional_sites": "Ta 0.2661 0.8722 0.1539; Si 0.5591 0.7773 0.2597; Si 0.1087 0.8839 0.8109; N 0.4415 0.9131 0.2076; N 0.1822 0.8777 0.2818; N 0.3683 0.8099 0.1814; N 0.1144 0.8786 0.9565; N 0.1906 0.7940 0.1309; N 0.9952 0.8942 0.9945; C 0.7140 0.9470 0.3791; C 0.4829 0.9934 0.1966; C 0.6574 0.9379 0.1535; C 0.4474 0.8883 0.4957; C 0.2299 0.9510 0.3919; C 0.1529 0.8825 0.4721; C 0.5713 0.9469 0.2341; C 0.2526 0.8998 0.4084; C 0.1653 0.7699 0.2259; C 0.1215 0.7689 0.0095; C 0.8321 0.8683 0.9426; C 0.9607 0.9427 0.9815; C 0.7292 0.8105 0.2483; C 0.6327 0.7668 0.4343; C 0.5271 0.7205 0.1828; C 0.9305 0.8488 0.6782; C 0.0774 0.9434 0.7506; C 0.3302 0.8621 0.8533; H 0.0508 0.8718 0.2429; H 0.6578 0.9567 0.4382; H 0.8202 0.9708 0.3994; H 0.7715 0.9134 0.4102; H 0.3819 0.9940 0.0926; H 0.4195 0.0008 0.2523; H 0.5794 0.0200 0.2158; H 0.5589 0.9408 0.0494; H 0.7134 0.9039 0.1725; H 0.7632 0.9622 0.1775; H 0.5197 0.8977 0.4481; H 0.4637 0.8521 0.5154; H 0.5047 0.9063 0.5891; H 0.2985 0.9636 0.3441; H 0.2830 0.9681 0.4860; H 0.0897 0.9597 0.3309; H 0.0119 0.8903 0.4114; H 0.1679 0.8459 0.4860; H 0.2024 0.8984 0.5673; H 0.2299 0.7366 0.2495; H 0.0237 0.7648 0.1855; H 0.2177 0.7907 0.3135; H 0.1468 0.7882 0.9434; H 0.9788 0.7647 0.9648; H 0.1810 0.7352 0.0253; H 0.7425 0.8754 0.8383; H 0.7655 0.8775 0.9949; H 0.8636 0.8325 0.9559; H 0.0852 0.9604 0.0165; H 0.9053 0.9521 0.0413; H 0.8667 0.9521 0.8796; H 0.7449 0.8436 0.2934; H 0.6899 0.8158 0.1463; H 0.8577 0.7936 0.2982; H 0.6466 0.7982 0.4863; H 0.7604 0.7494 0.4855; H 0.5379 0.7453 0.4420; H 0.4452 0.6987 0.2039; H 0.6555 0.7039 0.2224; H 0.4673 0.7223 0.0773; H 0.9346 0.8140 0.7098; H 0.9445 0.8481 0.5925; H 0.7993 0.8624 0.6464; H 0.9441 0.9557 0.7175; H 0.0963 0.9460 0.6674; H 0.1717 0.9660 0.8272; H 0.3510 0.8277 0.8919; H 0.4350 0.8831 0.9286; H 0.3446 0.8619 0.7679"}, "gas": {"Ta(C5H15N2Si)2(NHtBu)(NtBu)": {"search": "The learned potential OrbMol-v2 relaxed 40 shaken starts, with any groups turned, and no other isomer tried. DFT relaxed the shape that it has in the crystal's start, and the potential's lowest. They ended within 0.3 kJ/mol.", "ligand_atoms_at_bonding_distance": "Ta has 6 N", "dipole_D": 3.86, "structure_Å": "Ta 0.095 -0.052 0.304; Si -0.151 -2.204 -2.569; Si -2.407 2.553 -0.064; N 1.398 0.959 -0.449; N 1.019 -1.134 1.772; N -0.534 -1.408 -1.052; N -1.507 1.208 0.577; N -1.439 -1.887 -0.023; N -1.119 0.946 1.936; C 3.617 1.201 -1.458; C 2.650 2.996 0.007; C 1.668 2.577 -2.259; C 3.067 -2.021 0.755; C 3.206 -0.266 2.549; C 2.455 -2.593 3.113; C 2.314 1.905 -1.031; C 2.424 -1.491 2.044; C -1.148 -3.247 0.439; C -2.852 -1.708 -0.369; C -2.140 0.273 2.748; C -0.492 2.063 2.660; C 0.613 -0.885 -3.655; C 1.088 -3.608 -2.359; C -1.687 -2.901 -3.412; C -4.117 2.659 0.723; C -1.568 4.230 0.152; C -2.532 2.160 -1.895; H 0.467 -1.273 2.624; H 4.117 0.752 -0.586; H 4.314 1.914 -1.929; H 3.401 0.398 -2.180; H 1.733 3.525 0.311; H 3.105 2.550 0.905; H 3.353 3.736 -0.409; H 0.736 3.084 -1.965; H 1.425 1.830 -3.027; H 2.347 3.326 -2.701; H 2.971 -1.277 -0.050; H 2.566 -2.948 0.433; H 4.137 -2.238 0.908; H 3.157 0.535 1.796; H 4.265 -0.508 2.743; H 2.761 0.113 3.484; H 1.999 -2.235 4.053; H 1.896 -3.479 2.772; H 3.488 -2.901 3.338; H -1.384 -4.004 -0.335; H -1.757 -3.462 1.331; H -0.086 -3.301 0.713; H -3.011 -0.664 -0.665; H -3.468 -1.926 0.519; H -3.170 -2.383 -1.184; H -2.944 0.975 3.038; H -1.673 -0.125 3.663; H -2.568 -0.552 2.168; H 0.239 2.549 2.002; H 0.031 1.664 3.544; H -1.248 2.801 2.990; H 1.507 -0.461 -3.175; H -0.094 -0.062 -3.841; H 0.911 -1.312 -4.626; H 2.019 -3.241 -1.900; H 1.343 -4.041 -3.341; H 0.699 -4.423 -1.728; H -2.149 -3.725 -2.845; H -1.404 -3.305 -4.399; H -2.452 -2.126 -3.575; H -4.660 1.705 0.633; H -4.723 3.441 0.236; H -4.058 2.914 1.794; H -1.536 4.552 1.204; H -2.120 5.002 -0.411; H -0.536 4.211 -0.230; H -3.149 1.266 -2.081; H -1.531 1.970 -2.316; H -2.981 3.001 -2.447"}}}, "run_times": ["r²SCAN single point on a molecule, to choose its spin, in VASP (76 atoms): 77 s on 32 vCPUs (AMD EPYC).", "rev-vdW-DF2 relaxation of a crystal and its cell in VASP (304 atoms): 3,470 s on 32 vCPUs (AMD EPYC).", "single points on a crystal, up to r²SCAN+rVV10, in VASP (304 atoms): 2,039 s on 32 vCPUs (Intel Xeon).", "single points on a crystal, up to PBE0, in VASP (304 atoms): 10,423 s on 32 vCPUs (AMD EPYC).", "rev-vdW-DF2 single point on a molecule in its crystal's shape, in VASP (76 atoms): 186 s on 32 vCPUs (AMD EPYC).", "a search of a molecule's shapes, with the learned potential OrbMol-v2 (76 atoms): 374 s on 8 vCPUs (AMD EPYC).", "rev-vdW-DF2 relaxation of a molecule in VASP, 2 runs (76 atoms): 1,385 to 1,857 s each on 32 vCPUs (AMD EPYC).", "single points on a molecule, up to r²SCAN+rVV10, in VASP (76 atoms): 597 s on 32 vCPUs (AMD EPYC).", "single points on a molecule, up to PBE0, in VASP (76 atoms): 446 s on 32 vCPUs (Intel Xeon)."]}